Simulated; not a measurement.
{"formula": "K2WO4", "space_group": "C2/m", "property": "relaxed structure and ground state", "method": {"name": "SCAN", "program": "VASP 6.6.1", "in_general": "The crystal is relaxed with density functional theory in VASP, a plane-wave PAW code, using SCAN, a meta-GGA functional, with spin. DFT starts from a learned potential's guess (PET-MAD or PET-OMat) where that lies near the starting structure, and from the starting structure too where the guess goes far. A few collinear magnetic orders are tried wherever a moment survives, and the relaxation keeps the starting symmetry unless such an order lowers it. All this is at 0 K, for perfectly ordered crystals, without zero-point energy, spin–orbit coupling, a Hubbard U or long-range dispersion forces. VASP gives the energies, forces and stresses, and our own optimiser moves the atoms and the cell, with the stress corrected for the finite cutoff."}, "values": {"volume_Å3_per_atom": 17.95, "density_g_per_cm3": 4.31, "formation_energy_eV_per_atom": -2.378, "band_gap_eV": 5.2, "least_direct_gap_eV": 5.4, "magnetic_order": "none"}, "structure": {"cell": {"a": 12.299, "b": 6.048, "c": 7.505, "beta": 115.83}, "sites": [["K", "4i", 0.009, 0, 0.2338], ["K", "4i", 0.3454, 0, 0.2528], ["W", "4i", 0.3238, 0, 0.7742], ["O", "4i", 0.1658, 0, 0.6167], ["O", "4i", 0.4119, 0, 0.6389], ["O", "8j", 0.1424, 0.2607, 0.0742]], "relaxed_in": "SCAN", "starting_structure": "a measured one from the Crystallography Open Database", "before_relaxation": {"space_group": "C2/m", "cell": {"a": 12.39, "b": 6.105, "c": 7.56, "beta": 115.96}, "sites": [["K", "4i", 0.01, 0, 0.235], ["K", "4i", 0.346, 0, 0.259], ["W", "4i", 0.3245, 0, 0.7725], ["O", "4i", 0.164, 0, 0.623], ["O", "4i", 0.416, 0, 0.649], ["O", "8j", 0.141, 0.261, 0.074]]}}, "measured": ["Measured at an unlisted temperature: a = 12.390 Å, b = 6.105 Å, c = 7.560 Å and β = 115.96° (Koster et al., Acta Crystallographica B 25, 1704, 1969; COD 2107025). The relaxed volume is 2.3% smaller. In the measured cell, the relaxed fractional coordinates put every atom within 0.08 Å of its measured place."], "notes_on_the_results": {"notes": ["Relaxed K₂WO₄: space group C2/m, 14 atoms in the primitive cell, 17.95 Å³ per atom, 4.31 g/cm³", "Neighbours: K1 has 8 O at 2.67 to 3.19 Å. K2 has 8 O at 2.65 to 3.20 Å. W has 4 O (2 at 1.77 and 2 at 1.78 Å) [WO₄ tetrahedron]. O1 has 1 W at 1.78 Å and 4 K (1 at 2.67, 1 at 2.83 and 2 at 3.20 Å). O2 has 1 W at 1.78 Å and 4 K (1 at 2.65, 1 at 2.73 and 2 at 3.19 Å). O3 has 1 W at 1.77 Å and 4 K at 2.75 to 2.91 Å. The shortest K–K distance is 3.42 Å and K–W 3.48 Å.", "Formation energy: −2.378 eV per atom, from bcc K (space group Im-3m), bcc W (space group Im-3m) and O₂ molecules.", "Magnetism: no moments survive from a start with parallel spins.", "Band gap (SCAN): 5.20 eV, indirect, from the zone-boundary point k = (1, 0, −0.5) to Γ. The least direct gap is 5.40 eV, at Γ. Here k is in the reciprocal axes of the conventional cell."]}, "run_times": {"this_calculation": ["VASP, SCAN single point, 2 runs (14 atoms): 4.7 min (72 k-points) and 5.2 min (3×3×3 k-mesh, spin-polarised, light settings) on 4 vCPUs (Intel Xeon).", "The learned potential PET-OMat, finite-difference Hessian to precondition DFT's relaxation (14 atoms): 13 s on 4 vCPUs (Intel Xeon).", "VASP, SCAN relaxation (14 atoms, 3×3×3 k-mesh, 5 steps): 6.5 min on 16 vCPUs (AMD EPYC).", "VASP, SCAN single point with band energies (14 atoms, 36 k-points, bands at 139 k-points): 9.2 min on 16 vCPUs (AMD EPYC).", "Together these used 4.8 vCPU-hours."]}}